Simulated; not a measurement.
{"material": "Ho on GaP(110)", "family": "semiconductors under one contact", "design": {"semiconductor": "GaP", "face": "(110)", "contact": "Ho"}, "name": "Ho on GaP(110)", "semiconductor": "GaP", "semiconductor_face": "(110)", "contact": "Ho", "contact_structure": "hcp", "contact_space_group": "P6_3/mmc", "spin": "none, so any magnetic order is left out", "terminating_element": null, "segregated_element": null, "method": "Periodic cells of alternating semiconductor and contact, each with two interfaces and its own orientation of the contact, which takes the strain. The learned potential PET-MAD chose each cell's endings and arrangement. Our DFT code then relaxed all but the semiconductor's middle in r²SCAN (PAW, 480 eV). A barrier joins r²SCAN's Fermi level to the bulk's HSE06 band edges through the electrostatic potential in that middle, with spin–orbit coupling in the valence edge. It and the interface energy are means of the cell's two interfaces. The interface energy is against the bulk semiconductor and the strained contact, whose strain energy is the learned potential's, at the chemical potentials given, which are in the middle of any range that is left free, and against the pure element for any added atoms. That with no reservoir has each cell at the potentials that favour it least, of those that the two crystals allow. A relaxation has settled once its forces are under 0.12 eV/Å and the next step promises under 0.03 eV, or once they are under 0.35 eV/Å and two steps have gained under 0.03 eV.", "check_against_measurements": {"summary": "The calculated electron barriers were compared with 84 published values, for cleanly laid metals and a few silicides on 16 semiconductors, and their difference between two semiconductors under one contact was 0.42 eV off (root mean square), or 0.38 eV without two partly finished cases. Diamond, SiC, GaN and ZnO were then set aside, as their barriers had been 0.6 to 1.2 eV off in separate checks of changing the contact, and on the other eleven it was 0.30 eV off, against 0.58 eV for predicting none, with barriers that were 0.16 eV too low on average, and nearly 0.4 eV on ZnS, ZnTe and CdTe. The difference between two contacts on one III–V crystal was worse than predicting none, and so was that between two nitrides or other such compounds on Si or Ge. On Ge, counting a later comparison, six of the seven contacts that were calculated under 0.35 eV measure 0.49 to 0.60. The ordered alloys, InAs, GaSb, AlSb, AlP, BP, BAs, BeTe, CdSe, the polar faces of CdS, compound contacts on any of these but Si and Ge, hole barriers, interface energies and the effect of changing the face are unchecked.", "properties": {"electron barrier": {"bar": "missed, with an error in a change of 0.42 eV, against a bar of 0.40 and 1.50 for predicting no change, once two partly finished cases are counted", "least_change_taken_as_resolved": "0.45 eV"}}, "failed": {"a barrier's change between two contacts on one III–V crystal": "an error in a change of 0.22 eV, against a bar of 0.40 and 0.17 for predicting no change", "a barrier's change between two nitrides or other such compounds on Si or Ge": "an error in a change of 0.36 eV, against a bar of 0.40 and 0.26 for predicting no change"}}, "known_limit": "Where our DFT code holds a lanthanide's 4f shell in the core, it uses pslibrary's PAW files with an added f projector. That projector was set by agreement with VASP, so a repeat in VASP isn't wholly independent.", "notes": ["the 4f electrons of Ho are held in the core, as for a trivalent atom", "every interface is clean and at 0 K; the search lets the outer 3 to 4 Å of each crystal mix, which for a reactive metal can take up most or all of the contact, as that may be only 11 Å thick", "the search is short and can miss the lowest arrangement, and the barriers have no image lowering or band bending", "the k-mesh is shifted to leave out the zone's centre, so states at a band's very edge aren't sampled; a negative barrier means that the Fermi level lies in the band, and its size is rough", "VASP supplied the band edges' small steps from the k-mesh to the true extrema, and the spin–orbit shift", "the learned potential was given Y in place of Ho"], "caution": "Some of these results are doubtful; see the notes after them.", "electron_barrier_eV": 1.07, "hole_barrier_eV": 1.16, "hse06_band_gap_eV": 2.23, "interface_energy_J_per_m2": -3.41, "interface_energy_with_no_reservoir_J_per_m2": -3.15, "values_are": "means over the cells", "cells_without_a_result": 0, "barrier_standard_error_eV": 0.14, "barrier_standard_error_is": "from the 0.14 eV by which such a contact's cells usually scatter", "chemical_potentials_against_the_elements_eV": {"Ga": -0.53, "P": -0.53, "Ho": 0.0}, "cells": [{"contact_face": "(10-10)", "contact_strains_percent": [6.8, -2.0], "area_angstrom2": 63.0, "formula": "Ga39Ho30P43", "electron_barrier_eV": 1.07, "hole_barrier_eV": 1.16, "interface_energy_J_per_m2": -3.41, "depth_of_the_deepest_atom_whose_bonding_differs_from_the_bulks_angstrom": 5.6, "k_mesh": [4, 4, 1], "largest_force_eV_per_angstrom": 0.084, "relaxation_settled": true, "thickest_mixed_layer_angstrom": 8.2, "contact_atoms": 30, "contact_atoms_over_3.6_angstrom_from_the_semiconductors": 1, "structure_from_the_learned_potential": {"lattice_angstrom": [[3.854, 5.45, 0.0], [-7.707, 5.45, 0.0], [1.418, -6.398, 40.488]], "species": ["P", "P", "Ho", "Ho", "Ho", "P", "Ga", "Ga", "Ho", "P", "Ho", "Ga", "P", "Ho", "Ho", "Ho", "P", "Ga", "Ga", "P", "Ho", "Ga", "Ga", "P", "Ga", "P", "Ga", "P", "Ga", "P", "Ga", "P", "Ga", "P", "Ga", "P", "Ga", "P", "Ga", "P", "Ga", "P", "Ga", "P", "Ga", "P", "Ga", "P", "Ga", "P", "Ga", "P", "Ga", "P", "Ga", "P", "Ga", "P", "Ga", "P", "Ga", "P", "Ga", "P", "Ga", "P", "Ga", "P", "P", "P", "P", "Ga", "Ga", "Ga", "Ga", "Ga", "P", "Ga", "P", "P", "P", "P", "Ga", "Ho", "P", "Ho", "Ho", "Ho", "Ho", "Ga", "Ga", "P", "P", "Ho", "Ho", "P", "P", "Ho", "Ho", "Ga", "Ho", "Ho", "Ho", "Ho", "Ho", "Ho", "Ho", "Ho", "Ho", "Ho", "Ho", "Ho"], "cartesian_positions_angstrom": [[-2.358, 9.415, -16.899], [-0.781, 5.79, -16.416], [-6.779, 5.812, -14.949], [-1.512, 7.822, -14.724], [-0.346, 4.135, -14.241], [-2.943, 3.398, -14.164], [-3.814, 9.134, -13.072], [-5.987, 7.734, -12.969], [-3.662, 5.95, -12.674], [-0.89, 6.142, -12.572], [2.025, 6.66, -12.594], [-6.439, 5.389, -11.606], [0.111, 3.132, -11.485], [-1.133, 8.296, -11.024], [-5.004, 9.135, -10.263], [-1.486, 4.732, -10.055], [-3.197, 6.941, -9.821], [1.136, 6.744, -9.854], [-0.098, 1.369, -9.764], [-3.708, 3.233, -8.49], [-5.299, 5.545, -8.671], [-2.141, 7.902, -7.799], [-1.549, 2.462, -7.726], [0.007, 4.296, -7.738], [1.802, 2.792, -7.648], [-3.795, 9.622, -7.705], [-3.879, 5.256, -5.95], [-1.995, 6.747, -5.766], [-7.716, 5.445, -5.736], [-5.779, 6.794, -5.781], [-0.031, 5.489, -5.743], [-1.915, 1.341, -5.738], [-1.927, 8.175, -3.854], [-3.854, 4.088, -3.854], [-5.781, 8.175, -3.854], [-3.854, 9.538, -3.854], [-1.927, 2.725, -3.854], [0.0, 4.088, -3.854], [-3.854, 5.45, -1.927], [-1.927, 6.812, -1.927], [-7.708, 5.45, -1.927], [-5.781, 6.812, -1.927], [0.0, 5.45, -1.927], [-1.927, 1.362, -1.927], [-1.927, 8.175, 0.0], [-3.854, 4.088, 0.0], [-5.781, 8.175, 0.0], [-3.854, 9.538, 0.0], [-1.927, 2.725, 0.0], [0.0, 4.088, 0.0], [-3.854, 5.45, 1.927], [-1.927, 6.812, 1.927], [-7.708, 5.45, 1.927], [-5.781, 6.812, 1.927], [0.0, 5.45, 1.927], [-1.927, 1.362, 1.927], [-1.927, 8.175, 3.854], [-3.854, 4.088, 3.854], [-5.781, 8.175, 3.854], [-3.854, 9.538, 3.854], [-1.927, 2.725, 3.854], [0.0, 4.088, 3.854], [-3.834, 5.43, 5.814], [-1.932, 6.823, 5.769], [-7.73, 5.469, 5.764], [-5.77, 6.78, 5.762], [-0.009, 5.471, 5.741], [-1.945, 1.383, 5.823], [-0.001, 4.021, 7.588], [-3.874, 9.546, 7.673], [-3.857, 4.096, 7.813], [-5.771, 8.165, 7.651], [-1.936, 8.197, 7.684], [-1.934, 2.698, 7.819], [0.003, 5.422, 9.384], [-3.872, 10.863, 9.615], [-5.832, 6.841, 9.604], [-3.848, 5.539, 9.72], [-1.903, 6.825, 9.56], [1.889, 6.842, 9.831], [-3.568, 9.398, 11.462], [0.061, 4.4, 11.496], [1.769, 2.727, 11.526], [-0.313, 7.592, 11.589], [-3.779, 4.815, 12.026], [-3.652, 7.342, 13.237], [2.285, 5.458, 12.762], [-1.613, 4.208, 13.587], [-5.926, 4.836, 13.803], [1.188, 2.506, 14.128], [-1.091, 7.451, 14.493], [1.245, 7.28, 14.607], [-4.64, 9.365, 14.961], [-0.331, 1.031, 16.14], [0.557, 4.85, 16.121], [-2.258, 5.916, 15.887], [-5.717, 4.763, 16.546], [-4.612, 7.373, 16.959], [-3.236, 3.548, 16.927], [1.581, 6.097, 18.703], [-0.323, 2.969, 18.925], [-1.407, 6.541, 18.652], [-2.698, 10.16, 19.013], [0.989, 8.113, 21.055], [-4.032, 6.024, 20.637], [-5.412, 9.258, 20.531], [-0.752, 5.233, 21.908], [-2.262, 8.528, 22.188], [-7.462, 6.604, 21.972], [-3.434, 2.129, 24.677], [-4.585, 6.043, 24.151], [1.81, 4.042, 24.055]]}, "structure_relaxed_in_r2scan": {"lattice_angstrom": [[3.854, 5.45, 0.0], [-7.707, 5.45, 0.0], [1.367, -6.23, 40.074]], "species": ["P", "P", "Ho", "Ho", "Ho", "P", "Ga", "Ga", "Ho", "P", "Ho", "Ga", "P", "Ho", "Ho", "Ho", "P", "Ga", "Ga", "P", "Ho", "Ga", "Ga", "P", "Ga", "P", "Ga", "P", "Ga", "P", "Ga", "P", "Ga", "P", "Ga", "P", "Ga", "P", "Ga", "P", "Ga", "P", "Ga", "P", "Ga", "P", "Ga", "P", "Ga", "P", "Ga", "P", "Ga", "P", "Ga", "P", "Ga", "P", "Ga", "P", "Ga", "P", "Ga", "P", "Ga", "P", "Ga", "P", "P", "P", "P", "Ga", "Ga", "Ga", "Ga", "Ga", "P", "Ga", "P", "P", "P", "P", "Ga", "Ho", "P", "Ho", "Ho", "Ho", "Ho", "Ga", "Ga", "P", "P", "Ho", "Ho", "P", "P", "Ho", "Ho", "Ga", "Ho", "Ho", "Ho", "Ho", "Ho", "Ho", "Ho", "Ho", "Ho", "Ho", "Ho", "Ho"], "cartesian_positions_angstrom": [[-2.246, 9.464, -16.825], [-0.72, 5.922, -16.227], [-6.759, 5.812, -14.913], [-1.404, 7.934, -14.586], [-0.208, 4.217, -14.105], [-2.765, 3.412, -14.253], [-3.785, 9.132, -13.006], [-5.93, 7.686, -12.909], [-3.586, 5.837, -12.712], [-0.867, 6.218, -12.464], [1.998, 6.845, -12.56], [-6.411, 5.4, -11.584], [0.096, 3.109, -11.449], [-1.27, 8.289, -10.866], [-5.088, 9.164, -10.275], [-1.563, 4.686, -10.01], [-3.259, 6.898, -9.719], [0.973, 6.772, -9.876], [-0.268, 1.321, -9.803], [-3.762, 3.323, -8.425], [-5.436, 5.586, -8.592], [-2.176, 7.903, -7.76], [-1.562, 2.463, -7.74], [-0.031, 4.31, -7.755], [1.776, 2.826, -7.674], [-3.845, 9.592, -7.669], [-3.884, 5.259, -5.939], [-1.997, 6.738, -5.75], [-7.717, 5.453, -5.743], [-5.786, 6.818, -5.804], [-0.029, 5.486, -5.757], [-1.921, 1.348, -5.735], [-1.927, 8.175, -3.854], [-3.854, 4.088, -3.854], [-5.781, 8.175, -3.854], [-3.854, 9.538, -3.854], [-1.927, 2.725, -3.854], [0.0, 4.088, -3.854], [-3.854, 5.45, -1.927], [-1.927, 6.812, -1.927], [-7.708, 5.45, -1.927], [-5.781, 6.812, -1.927], [0.0, 5.45, -1.927], [-1.927, 1.362, -1.927], [-1.927, 8.175, 0.0], [-3.854, 4.088, 0.0], [-5.781, 8.175, 0.0], [-3.854, 9.538, 0.0], [-1.927, 2.725, 0.0], [0.0, 4.088, 0.0], [-3.854, 5.45, 1.927], [-1.927, 6.812, 1.927], [-7.708, 5.45, 1.927], [-5.781, 6.812, 1.927], [0.0, 5.45, 1.927], [-1.927, 1.362, 1.927], [-1.927, 8.175, 3.854], [-3.854, 4.088, 3.854], [-5.781, 8.175, 3.854], [-3.854, 9.538, 3.854], [-1.927, 2.725, 3.854], [0.0, 4.088, 3.854], [-3.828, 5.425, 5.818], [-1.922, 6.826, 5.779], [-7.719, 5.459, 5.778], [-5.761, 6.784, 5.765], [0.002, 5.466, 5.753], [-1.932, 1.384, 5.828], [0.022, 4.027, 7.61], [-3.854, 9.542, 7.696], [-3.839, 4.094, 7.804], [-5.755, 8.156, 7.668], [-1.913, 8.188, 7.709], [-1.915, 2.699, 7.834], [0.03, 5.433, 9.415], [-3.843, 10.85, 9.651], [-5.814, 6.842, 9.613], [-3.842, 5.514, 9.733], [-1.891, 6.806, 9.579], [1.909, 6.851, 9.857], [-3.494, 9.373, 11.49], [0.12, 4.433, 11.537], [1.786, 2.734, 11.541], [-0.336, 7.496, 11.677], [-3.794, 4.739, 11.998], [-3.671, 7.266, 13.233], [2.379, 5.468, 12.699], [-1.653, 4.06, 13.54], [-5.912, 4.75, 13.899], [1.188, 2.368, 14.108], [-1.15, 7.384, 14.612], [1.224, 7.155, 14.514], [-4.659, 9.366, 14.91], [-0.381, 0.965, 16.203], [0.573, 4.783, 16.06], [-2.647, 5.774, 15.539], [-5.868, 4.824, 16.64], [-4.689, 7.412, 16.849], [-3.409, 3.421, 16.749], [1.331, 6.338, 18.537], [-0.409, 2.986, 18.754], [-1.635, 6.196, 18.207], [-2.208, 9.597, 19.157], [0.889, 8.531, 20.84], [-4.03, 6.505, 20.395], [-5.39, 9.509, 20.117], [-0.631, 5.453, 21.541], [-2.323, 8.564, 22.307], [-7.515, 6.721, 21.656], [-3.332, 2.224, 24.313], [-4.545, 6.134, 23.802], [1.879, 4.23, 23.68]]}}], "notes_on_the_results": {"notes": ["in cell 1 the two interfaces together are rich in the semiconductor's anions, as the search could choose among a face's endings and add atoms; a real contact with fewer to draw on could have another barrier", "in its cell the two crystals have mixed, so the interface isn't abrupt: the barrier there is that of the mixed layer found, and not of the contact's own crystal and face, and the interface energy includes the heat of that reaction, as far as this thin cell and short search let it go", "the search could add or remove atoms at the chemical potentials given, as if from a reservoir, and the interface energy includes what that gained; had the two crystals been their only source, with pure elements left over, the same cells would give −3.15 J/m², or less if those elements reacted in turn", "in cell 1 the thin contact has sheared, changed its structure or lost its order, as most atoms in its middle have left its crystal's sites, and the interface energy includes what that gained"]}, "run_times": ["structure search with the learned potential PET-MAD, 2 runs (73 to 112 atoms): 371 to 381 s each on 16 vCPUs (Intel Xeon).", "r²SCAN relaxation in our DFT code (112 atoms): 217 s on 16 vCPUs (AMD EPYC).", "r²SCAN single point in our DFT code (112 atoms): 679 s on 16 vCPUs (AMD EPYC)."]}